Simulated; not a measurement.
{"formula": "BaGa2O3S", "space_group": "Imm2", "property": "Seebeck coefficient against doping and temperature", "of": {"carriers": "holes"}, "method": {"name": "Boltzmann equation at a constant relaxation time, on HSE06's bands with spin–orbit coupling, as our own script fitted them to its levels and r²SCAN's", "program": "The DFT code and BoltzTraP2 26.3.1", "known_error": "In our only tests with gaps over 1 eV in r²SCAN, on three oxides and TiCoSb, whose gaps reach 2.2 eV, it fell short of all 14 measured coefficients, typically by a third."}, "notes": ["BoltzTraP2 interpolated the bands from 112 k-points that symmetry leaves distinct, and misses further points near the edges by about 1 meV.", "Each mass is that of one parabolic band with as many holes and the same conductivity or Seebeck coefficient.", "The values without an axis are for grains of all orientations side by side.", "While one sign of carrier conducts, the coefficient depends on how the relaxation time changes with energy, and not on its length. The second set of values has scattering in proportion to the density of states, which in doped crystals missed measurements by more, nearly always falling short, and sometimes had the wrong sign.", "Doping only moves the Fermi level in the static crystal's bands, which is crude at 10²¹ per cm³. Phonon drag and polarons are left out, and whether the crystal can be so doped or so heated isn't calculated.", "The remaining notes are on the crystal's structure and ground state.", "The gap in r²SCAN is typically 20 to 30% too narrow, by our tests."], "caution": "Some of these results are doubtful; see the notes after them.", "values": {"net_doping_per_cm3": [1e+18, 1e+19, 1e+20, 1e+21], "seebeck_coefficient_microvolt_per_K": {"300 K": [739, 541, 342, 138], "600 K": [771, 572, 373, 169], "900 K": [810, 611, 413, 215]}, "seebeck_coefficient_with_scattering_by_density_of_states_microvolt_per_K": {"300 K": [708, 509, 312, 118], "600 K": [772, 574, 376, 178], "900 K": [832, 634, 436, 244]}, "seebeck_coefficient_by_axis_microvolt_per_K": {"a": {"300 K": [731, 533, 334, 130], "600 K": [757, 558, 359, 152], "900 K": [769, 570, 371, 165]}, "b": {"300 K": [752, 554, 355, 150], "600 K": [786, 588, 389, 187], "900 K": [859, 661, 464, 273]}, "c": {"300 K": [761, 562, 364, 160], "600 K": [802, 604, 406, 206], "900 K": [868, 670, 472, 280]}}, "conductivity_over_relaxation_time_1e18_per_ohm_m_s": {"300 K": [0.0043, 0.042, 0.42, 3.5], "600 K": [0.0022, 0.022, 0.22, 1.9], "900 K": [0.0016, 0.016, 0.16, 1.4]}, "conductivity_over_relaxation_time_by_axis_1e18_per_ohm_m_s": {"a": {"300 K": [0.0089, 0.089, 0.87, 7.1], "600 K": [0.0043, 0.043, 0.42, 3.6], "900 K": [0.0027, 0.027, 0.27, 2.3]}, "b": {"300 K": [0.0015, 0.015, 0.15, 1.3], "600 K": [0.00088, 0.0088, 0.087, 0.77], "900 K": [0.00072, 0.0072, 0.071, 0.67]}, "c": {"300 K": [0.0023, 0.023, 0.23, 2.1], "600 K": [0.0014, 0.014, 0.14, 1.3], "900 K": [0.0013, 0.013, 0.13, 1.2]}}, "fermi_level_below_the_valence_band_top_eV": {"300 K": [-0.18, -0.12, -0.06, 0.01], "600 K": [-0.4, -0.28, -0.17, -0.04], "900 K": [-0.64, -0.46, -0.28, -0.09]}, "conductivity_mass_in_electron_masses": {"300 K": [6.6, 6.6, 6.8, 8.1], "600 K": [13, 13, 13, 15], "900 K": [18, 18, 18, 20]}, "seebeck_mass_in_electron_masses": {"300 K": [6.7, 6.7, 6.6, 5.5], "600 K": [4.3, 4.3, 4.2, 3.7], "900 K": [3.9, 3.9, 3.8, 3.7]}, "highest_power_factor_over_relaxation_time_1e10_W_per_m_K2_s": {"300 K": 7.8, "600 K": 5.7, "900 K": 6.5}, "doping_at_that_power_factor_per_cm3": {"300 K": 5e+20, "600 K": 7e+20, "900 K": 1e+21}, "seebeck_coefficient_at_that_power_factor_microvolt_per_K": {"300 K": 198, "600 K": 204, "900 K": 215}, "gap_of_these_bands_eV": 4.37}, "structure": {"cell": {"a": 8.957, "b": 9.911, "c": 5.509}, "sites": [["Ba", "2a", 0, 0, 0], ["Ba", "2b", 0, 0.5, 0.3278], ["Ga", "8e", 0.1951, 0.1879, 0.4879], ["O", "4d", 0, 0.2017, 0.3883], ["O", "8e", 0.2176, 0.1717, 0.8188], ["S", "4c", 0.304, 0, 0.3303]], "relaxed_in": "r²SCAN", "starting_structure": "a calculated one, made by putting other elements into a structure from the Materials Project or the Crystallography Open Database and relaxing it with the learned potential PET-OMat"}, "ground_state": {"method": "r²SCAN", "program": "dft", "energy_above_hull_meV_per_atom": 14, "magnetic_order": "none"}, "notes_on_the_results": {"notes": ["The holes are so heavy that they may hop rather than move in bands, which the calculation assumes.", "The bands are r²SCAN's, corrected by a fit to HSE06's own levels at 38 k-points. Near the edges the fit misses a point that is left out of it by about 4 meV, on average.", "The bands have a gap of 4.37 eV, against a gap of 3.59 eV in r²SCAN with spin–orbit coupling.", "Within 0.3 eV of their top, the valence bands have maxima at Γ (one valley), at the zone-boundary point k = (0.5, 0.5, 0) (one valley), at Γ (one valley, 0.22 eV lower), at the zone-boundary point k = (0, 1, 0) (one valley, in one spin–orbit branch, 0.25 eV lower) and further off at other points. Here k is in the reciprocal axes of the conventional cell. Valleys with a barrier of under 15 meV between them count as one. Where the coupling parts the spins, a valley that is named for a point may lie beside it.", "The highest power factor is sought among the dopings of 10¹⁷ to 10²¹ per cm³ that give the coefficient the carriers' own sign, and leave the Fermi level within 0.5 eV of the gap. At 900 K it is still rising at one of those limits."]}, "run_times": {"this_property": ["r²SCAN+SOC single point with band energies, 4 runs (14 atoms, 45 k-points): from 15 s (bands at 38 k-points) to 84 s (bands at 94 k-points) on 16 vCPUs, summing to 2.2 min.", "Gaussian-process model of a hybrid's correction to the bands, 3 runs: 1 to 2 s each on 4 vCPUs (AMD EPYC), summing to 4 s.", "HSE06+SOC single point with band energies, 2 runs (14 atoms, 3×3×3 k-mesh, light settings): 2.9 min (bands at 18 k-points) and 3.7 min (bands at 12 k-points) on 16 vCPUs (AMD EPYC).", "BoltzTraP2, band interpolation and Boltzmann transport (14 atoms, 18 bands, 112 irreducible k-points): 9 s on 4 vCPUs (AMD EPYC).", "BoltzTraP2, band interpolation and search for valleys (14 atoms, 18 bands, 112 irreducible k-points): 4 s on 4 vCPUs (AMD EPYC).", "Together these used 2.4 vCPU-hours."]}}